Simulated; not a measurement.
{"formula": "NiCoGaO4", "space_group": "P4_122", "property": "refractive index and optical absorption", "method": {"name": "r²SCAN+U by independent particles, moved to HSE06's gap, without excitons, local fields, phonons or spin–orbit coupling", "program": "dft", "known_error": "In our test on pyrite, in which so large a shift was set by d levels, this method put the edge of absorption over 1 eV too high."}, "notes": ["In a magnet one shift for all transitions is crude, and those within an ion's own shell, which colour many such crystals, are missing.", "The onsets share the error of HSE06's gap. In our tests on 44 magnetic insulators of 3d metals, HSE06 missed the measured gap, mostly an edge of absorption, by 0.7 eV on average, and was usually too wide.", "The remaining notes are on the crystal's structure and ground state.", "In our tests on oxides of divalent Mn or Ni, the gap in r²SCAN with a U was mostly too narrow, by up to 1.8 eV.", "r²SCAN+U can choose the wrong magnetic order, or give one to a crystal that really has none."], "caution": "Some of these results are doubtful; see the notes after them.", "values": {"refractive_index_at_long_wavelengths": 2.16, "electronic_permittivity": 4.68, "refractive_index_at_589_nm": 2.25, "refractive_index_at_589_nm_by_polarisation": {"across c": 2.24, "along c": 2.25}, "birefringence_at_long_wavelengths": 0.001, "birefringence_at_589_nm": 0.001, "abbe_number": 18, "onset_of_direct_absorption_at_1_per_μm_eV": 3.54, "onset_above_band_gap_eV": 0.16, "onset_of_direct_absorption_at_10_per_μm_eV": 3.96, "direct_absorption_at_589_nm_per_μm": 0, "efficiency_of_an_ideal_solar_cell_0.5_μm_thick_by_direct_absorption_percent": 1.0}, "structure": {"cell": {"a": 5.779, "c": 8.102}, "sites": [["Ni", "4a", 0, 0.2489, 0], ["Co", "4b", 0.5, 0.2518, 0], ["Ga", "4c", 0.2533, 0.2533, 0.375], ["O", "8d", 0.0173, 0.264, 0.748], ["O", "8d", 0.2631, 0.486, 0.9868]], "relaxed_in": "r²SCAN+U (U = 2.4 eV on Ni and 2.3 eV on Co)", "starting_structure": "a guess, made by putting other elements into another crystal's structure, and relaxing or resizing it with learned potentials"}, "ground_state": {"method": "r²SCAN+U", "program": "dft", "energy_above_hull_meV_per_atom": 0, "magnetic_order": "antiferromagnetic"}, "notes_on_the_results": {"notes": ["The shift to HSE06's gap, of 1.16 eV, is probably set by d or f levels. It would then be false for the other transitions, and this spectrum far from the real one.", "Every transition is moved up by 1.16 eV, which makes the least direct gap 3.52 eV, as in HSE06. The band gap in HSE06 is 3.38 eV, and without phonons nothing is absorbed between the two.", "The transition across r²SCAN+U's least direct gap is weak: its Kane energy 2|p|²/m is 0.14 eV, as a mean over polarisations (0.00 across c and 0.41 along c). The first transition at that point whose mean Kane energy is 1 eV or more lies 2.58 eV higher.", "Some polarisation reaches 1 per μm at 3.52 eV, and at 3.67 eV all of them do, a spread of 0.14 eV. By axis, it is first reached at 3.67 eV across c and 3.52 eV along c.", "Up to 11 eV, the mean ε₂, smoothed by 0.1 eV, has 5 peaks, of which the lowest in energy and the most prominent are 3.4 at 4.2 eV, 3.6 at 5.2 eV, 5.3 at 6.3 eV and 4.8 at 7.9 eV.", "If this gap lies between the filled and the empty d levels of Co, HSE06 may overstate it, since in pyrite it sets such levels over 1 eV farther apart than GW does (Zhang and Jiang, 2021, Front. Chem. 9, 747972). The onsets would then be too high, and the index too low."]}, "run_times": {"this_property": ["HSE06 single point with band energies (56 atoms, 8 k-points, bands at 7 k-points, spin-polarised): 2.3 min on 32 vCPUs (AMD EPYC).", "r²SCAN+U single point with independent-particle optics (56 atoms, 96 k-points, 48-point k-mesh for the optics, 501 bands, k·p interpolation between the k-points, spin-polarised): 15 min on 16 vCPUs (Intel Xeon).", "r²SCAN+U single point with independent-particle optics (56 atoms, 96 k-points, 1 k-point for the optics, 152 empty bands, spin-polarised): 30 min on 16 vCPUs (AMD EPYC).", "Together these used 13 vCPU-hours."]}}